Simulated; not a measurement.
{"formula": "Nb3Ga", "space_group": "Pm-3n", "property": "Raman spectrum", "method": {"name": "harmonic modes at Γ, from force constants by perturbation theory in r²SCAN", "program": "The DFT code, with our own scripts for the modes and their symmetries", "known_error": "In our tests on 8 metals, half of 23 measured Raman lines were met within 2.1%, but three were 13 to 15% off; none of those crystals had an imaginary mode at Γ."}, "notes": ["The lines' areas aren't calculated.", "The k-points can move a metal's low modes far: in our tests a denser mesh raised one by half in one metal, and made a large imaginary one real in another."], "caution": "Some of these results are doubtful; see the notes after them.", "values": {"lines_allowed_by_symmetry": 2, "strongest_line_cm-1": null, "strongest_line_percent_of_area": null, "strongest_line_efficiency_1e-9_per_cm_per_sr": null, "total_efficiency_1e-9_per_cm_per_sr": null, "lines": [{"frequency_cm-1": 93, "symmetry": "T2g", "kinetic_energy_and_motion": "Nb 100%"}, {"frequency_cm-1": 189, "symmetry": "Eg", "kinetic_energy_and_motion": "Nb 100%"}], "optical_modes_by_where_symmetry_allows_them": {"Raman": "Eg + T2g", "infrared": "2T1u", "neither Raman nor infrared": "A2g + T1g + 2T2u"}}, "structure": {"cell": {"a": 5.164}, "sites": [["Nb", "6c", 0.25, 0, 0.5], ["Ga", "2a", 0, 0, 0]], "relaxed_in": "r²SCAN", "starting_structure": "a measured one from the Crystallography Open Database"}, "ground_state": {"method": "r²SCAN", "program": "dft", "energy_above_hull_meV_per_atom": 45, "magnetic_order": "none"}, "notes_on_the_results": {"notes": ["In r²SCAN the crystal has no gap, so any laser would be in resonance.", "An imaginary frequency means that in r²SCAN the crystal would distort along that vibration. Moving the atoms along the vibration at 73i cm⁻¹ would lower the space group to P4_2/m, R-3 or C2/c, or further, depending on how its components are combined.", "An imaginary mode, T1g at 73i cm⁻¹, isn't Raman-active, and so isn't among the lines.", "Its harmonic spectrum, by frozen waves, has a mode of 54i cm⁻¹ at Γ, so the crystal may distort at 0 K, and all of this is for the undistorted structure."]}, "run_times": {"this_property": ["r²SCAN DFPT Γ-point phonons with their ground state (8 atoms, 686 k-points): 2.3 min on 16 vCPUs (AMD EPYC)."]}}